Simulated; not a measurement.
{"defect": "a dangling bond on N, backed by two Si", "passivant": "H", "place": "3.4 Å into the amorphous Si₃N₄ from interface 1, Si(001) under Si₃N₄", "stack": "Si₃N₄ on Si(001)", "series": ["H on the dangling bonds in a stack of Si₃N₄ on Si(001)"], "model": "The clean cell has 253 atoms and is 11.5 × 11.5 Å in the plane. It repeats 19 Å of Si and 10 Å of amorphous Si₃N₄, with no vacuum. In the plane the Si has r²SCAN's lattice constant (a = 5.444 Å). The film is one small network of about 2.9 g/cm³, which stands in for the glass. 12% of its atoms are H, which its band edges and permittivity leave out. The channel's atoms with one, two and three bonds to N number 1, 6 and 2 at interface 1, and 2, 5 and 3 at interface 2. The cell has one twofold N atom and one fourfold N atom. The cell is one of 48 networks that were annealed by switching bonds under a model of springs, with 18 H atoms on chosen sorts of site. The learned potential PET-MAD relaxed the lowest, and r²SCAN chose among eight for a low energy, a clean gap, a small field in the channel and a usual density. The cell was aged until 47 anneals and pushes with PET-MAD proposed nothing that r²SCAN put 0.01 eV lower. r²SCAN then relaxed its atoms and its period. A real interface has many local structures, and this is only one.", "method": "Plane-wave PAW DFT in our DFT code, with waves that fade out about a cutoff of 510 eV and end at 561, the one k-point (¼, ¼, ¼) and 0.01 eV of Gaussian smearing. The meta-GGA r²SCAN and the screened hybrid HSE06 each relaxed all the atoms, at a fixed lattice. The learned potential PET-MAD, which knows no charge, relaxed 11 starts of the bare defect and 14 with the passivant, and proposed their forms. Rough neutral single points, and then the relaxed states' orbitals, suggested which charges could be stable with the Fermi level between about -1.4 and 2.7 eV on HSE06's scale below. No charge past ±4 was tried, nor past ±2 in a cell that differs from the clean one only by an O atom or an added H. r²SCAN relaxed the likeliest forms, and any that were built by rule, with the charge +1, 0 or −1 when bare and 0 with the passivant. In each charge that the passivated one held, it also relaxed any new form among the lowest two that another learned potential found from those forms and 32 or more distortions. HSE06 relaxed the lowest of them, and further starts. Each charge's lowest state was then solved again with a free spin and a search for lower electronic states. A charge counts only if it stays at the defect, and its periodic images are removed by this study's own solution of Komsa and Pasquarello's model for layered dielectrics. The single points are only of the charges that HSE06 holds. So small a cell can't show a shallow level. A layer's band edges are calculated apart, in the same functional on a k-mesh, and lined up by the potential at its inner atoms. They are the bulk material's, and lack a thin layer's confinement, though a monolayer's are those of the lone sheet. A crystal's have r²SCAN's shift from spin–orbit coupling, which nothing else has, and a glass's lie in the tails of its bands. No energy has vibrations or temperature.", "known_errors": "Against 10 measured activation energies of H₂'s reaction with dangling bonds and of the H's loss, with zero-point terms, HSE06 was 0.35 eV off on average (16% of their size). That missed our marks, but beat predicting no change between like cases. The others' mean misses were: HISS 0.36 eV (17%), r²SCAN 0.39 eV (18%). At the Si and Ge of a channel, its barriers counted from H₂ in the gas were on average 0.33 eV too low (21%), and its energies to free an H atom 0.48 eV too high (18%). Some of the measured barriers count from H₂ dissolved in the oxide, which could move that first error by 0.1 eV (6%) either way. Those are all in Si, SiGe, SiC or SiO₂, and no other material's, passivant's or step's energy was checked. r²SCAN's anharmonic X–H stretches were on average 2.6% from 12 measured ones, some of them on free surfaces. That failed our check, as it did no better between like cases than predicting no change. Against 10 measured levels of dangling bonds at Si and SiC under SiO₂, HSE06 was 0.58 eV off on average (28% of the gap). That failed our check, as it did no better between like cases than predicting no change. On Si its +1/0 levels were on average 0.31 eV too low (28%), and its 0/−1 levels 0.13 eV too high (12%). On SiC those of a C adatom over a second-layer C, which may not be the measured centre, were 2.01 eV too high (62%). Against 46 measured levels of main-group defects in bulk crystals, placed in the middle of such stacks' channels, HSE06 gave a value for 43, and was 0.13 eV off on average (7% of the gap). That missed our marks, but beat predicting no change between like cases. Against 24 measured levels of transition metals placed likewise, HSE06 was 0.18 eV off on average (13% of the gap). That passed our check. Against 9 measured levels in insulators, which are less surely assigned, HSE06 gave a value for 7, and was 0.54 eV off on average (8% of the insulator's calculated gap), mostly too low. That missed our marks, but beat predicting no change between like cases. Against 36 measured valence offsets at insulators, HSE06 was 0.73 eV off on average (36% of their size), mostly too low. That missed our marks, but beat predicting no change between like cases. HSE06's isotropic hyperfine couplings were a median of 22% from 9 measured ones. That missed our marks, but beat predicting no change between like cases. This stack's HSE06 barrier for holes from Si into amorphous Si₃N₄, as a mean over its interfaces, is 0.43 eV (23%) under the median of 5 laboratories' measurements. This stack's HSE06 barrier for electrons from the valence edge of Si into amorphous Si₃N₄, as a mean over its interfaces, is 0.20 eV (6%) under one laboratory's measurement. At the nitride's K centre (a dangling bond on Si with three N behind it), HSE06 had the neutral's spin on that Si, as measured, at 6 of 6 sites, and the measured negative U at 2 of 6 sites (with no value at 1). The mean of its two levels was 1.22 eV too low (27% of the gap). This is no independent check. A 4×4 k-mesh moved r²SCAN's formation energies of seven defects by up to 0.03 eV (about 1%) in a stack on Si that is 12 Å wide, and a Si vacancy's by 0.18 eV (about 5%) in one of 11 Å. The search for forms had one round unless the method says two, and it can miss a lower one, above all in a glass. After one round, a harder search put some charge over 0.1 eV lower in r²SCAN in 18 of 70 random defects, by 0.55 eV on average (19% of those formation energies) and up to 1.3. After two, a third round did so in 8 of 50 others, by 0.47 eV on average (23% of those formation energies) and up to 1.0. A state with fewer than two unpaired electrons had our DFT code's light search for lower electronic states, and its standard one lowered none of 180 such states. In 139 defects, VASP's r²SCAN levels on the same structures differed by 0.02 eV on average (0.8% of the first layer's HSE06 gap). In 73 cases drawn at random, a wider search from another seed found a passivated form over 0.1 eV lower in r²SCAN for 21, by up to 3.44 eV (74% of its binding energy). In 69 cases, VASP's r²SCAN binding energy on the same structures differed by 0.03 eV on average (0.5%).", "notes": ["The passivated site is the clean stack's own, which was built round this H.", "In each charge the search preferred forms in which the passivant stays as a cap on that atom. One with other bonds can be lower.", "The lone interstitial: In HSE06's charge +1 it brings the new bonds N139–Si178 and N215–H254.", "Bare: The defect may have further levels in its own layer's wider gap, since a charge whose orbital lies in the bands of Si can't be kept on it here.", "Bare: A level within about 1 eV of an edge of amorphous Si₃N₄ may be that of a carrier which the glass traps by itself, beside the defect.", "Bare: At a level outside the gap of Si, one of the two charges would in time give its carrier to those bands. It stays at the defect here, since this thin cell's gap is wider or its own atoms hold it.", "With the passivant: No other charge was run, as no form had an orbital at the defect that could take one in that range. This cell can't show a shallow level.", "With the passivant: The defect may have further levels in its own layer's wider gap, since a charge whose orbital lies in the bands of Si can't be kept on it here."], "conventions": "Edges, levels and orbitals count from each functional's own valence edge of Si, where that layer comes nearest to the bare defect, though a lone interstitial inside that layer counts from the edge at its own place. A built-in field makes that edge vary with depth, which moves any energy that changes the charge. A binding energy is what it takes to remove the passivant, and a reaction energy is negative where passivation gives energy off. An energy at an edge or at mid-gap has the Fermi level there in Si, and each defect in its lowest held charge. Atoms keep their numbers in the clean stack, added ones follow those, and z runs across the layers. Each near atom is at its periodic image nearest the defect, so a bond may cross the cell's edge. An IAO charge is an atom's charge in our DFT code's intrinsic atomic orbitals.", "band_edges_eV": {"HSE06": {"Si": {"valence": 0.0, "conduction": 1.13}, "amorphous Si₃N₄": {"valence": -1.43, "conduction": 3.01}}, "HISS": {"Si": {"valence": 0.0, "conduction": 1.41}, "amorphous Si₃N₄": {"valence": -1.71, "conduction": 3.57}}, "TASK": {"Si": {"valence": 0.0, "conduction": 1.0}, "amorphous Si₃N₄": {"valence": -1.33, "conduction": 3.18}}, "r²SCAN": {"Si": {"valence": 0.0, "conduction": 0.76}, "amorphous Si₃N₄": {"valence": -1.1, "conduction": 2.46}}, "G₀W₀ from HSE06, in the bulk crystal, on HSE06's scale, with no like correction to the defect's levels": {"known_error": "G₀W₀'s edges aren't shown to be better than the hybrids'. It has no vertex terms or vibrations, its gap of Si is 1.41 eV, or 26% over the 1.12 measured at room temperature, and a start from r²SCAN made seven crystals' gaps 6 to 15% narrower.", "Si": {"valence": -0.55, "conduction": 0.86}}}, "binding_energy_eV": {"against a free H atom": {"with both in charge 0": {"HSE06": 4.51, "HISS": 4.57}, "at the valence edge": {"HSE06": 4.22, "HISS": 4.53, "r²SCAN": 3.93}, "at mid-gap": {"HSE06": 3.66, "HISS": 3.83, "r²SCAN": 3.55}, "at the conduction edge": {"HSE06": 3.1, "HISS": 3.12, "r²SCAN": 3.17}}, "against interstitial H, as found at one place 4.3 Å into the amorphous Si₃N₄": {"at the valence edge, where HSE06 gives that the charge +1": {"HSE06": 1.34, "r²SCAN": 1.32}, "at mid-gap, where HSE06 gives that the charge +1": {"HSE06": 1.34, "r²SCAN": 1.32}, "at the conduction edge, where HSE06 gives that the charge +1": {"HSE06": 1.34, "r²SCAN": 1.32}}}, "reaction_energy_at_mid-gap_eV": {"exchanging atoms with H₂ molecules": {"HSE06": -1.39, "HISS": -1.56, "r²SCAN": -1.21}}, "effect on the gap of Si": {"bare, it has the charge −1 across the gap, as a fixed charge or an ionised acceptor; with the passivant, it is neutral across the gap": ["HSE06", "HISS", "r²SCAN"]}, "lowest_held_charges_as_the_Fermi_level_rises_through_that_gap": {"bare": {"HSE06": ["−1"], "HISS": ["−1"], "TASK": ["−1"], "r²SCAN": ["−1"]}, "passivated": {"HSE06": ["0"], "HISS": ["0"], "r²SCAN": ["0"]}}, "charge_transition_levels_eV": {"bare": {"0/−1": {"HSE06": -0.29, "HISS": -0.04, "TASK": -0.66}}, "passivated": "No deep level was found."}, "agreement_of_the_functionals": {"spread_of_the_binding_energy_at_mid-gap": "0.28 eV, or 8% of HSE06's binding energy", "all_give_the_reaction_with_the_elements_one_sign": true, "all_give_one_effect_on_the_gap": true}, "bare_at_mid-gap_in_HSE06": [{"charge": "−1", "net_spin_moment_mu_B": 0, "atoms": [{"atom": "N141", "bonds_angstrom": {"Si171": 1.661, "Si190": 1.664}, "bond_angles_degrees": [131.0], "iao_charge": -1.2, "iao_charge_in_the_clean_stack": -1.03}], "largest_move_of_a_host_atom_angstrom": {"within 5 Å": 0.17, "beyond": 0.04}, "localised_orbitals": [{"eV": -0.82, "spin": "both", "filling": 1.0, "share_on_the_near_atoms": 0.77, "largest_shares": {"N141": 0.5, "N242": 0.08}}], "included_correction_for_periodic_images_eV": 0.11}], "passivated_in_HSE06": [{"charge": "0", "net_spin_moment_mu_B": 0, "atoms": [{"atom": "N141", "bonds_angstrom": {"H142": 1.019, "Si171": 1.749, "Si190": 1.767}, "bond_angles_degrees": [103.4, 106.8, 129.6], "iao_charge": -1.03, "iao_charge_in_the_clean_stack": -1.03}, {"atom": "H142", "bonds_angstrom": {"N141": 1.019}, "iao_charge": 0.31, "iao_charge_in_the_clean_stack": 0.31}], "distances_across_the_defect_angstrom": {"N141–H142": 1.02}, "largest_move_of_a_host_atom_angstrom": {"within 5 Å": 0.0, "beyond": 0.0}, "included_correction_for_periodic_images_eV": 0.0, "near_atoms_angstrom": {"N141": [0.0, 0.08, 0.5], "H142": [0.0, -0.08, -0.5], "Si190": [1.71, 0.25, 0.91], "Si171": [-1.34, 1.15, 0.84], "N242": [1.99, 1.79, 0.12], "H150": [2.14, -1.65, -0.35], "N229": [-2.4, 1.21, -0.58], "N149": [2.63, -1.09, 0.34], "N228": [-2.37, -1.6, -0.84], "Si182": [-1.43, -2.61, 0.14], "N206": [-0.83, 2.8, 0.97], "N235": [-1.91, 0.52, 2.41], "N231": [0.15, -3.16, -0.2], "Si184": [-2.75, -0.18, -1.6], "Si192": [0.89, 3.02, 0.77], "N204": [-1.59, -2.25, 1.73], "N253": [2.06, 0.49, 2.62], "Si165": [-1.34, -1.07, 2.92], "N147": [0.29, -1.5, 3.3]}}], "hydrogen's_vibrations_in_r²SCAN": {"charge": "0", "stretches_with_only_that_bond's_atoms_moving_per_cm": [{"bond": "N141–H142", "length_angstrom": 1.022, "with_H": {"harmonic": 3421, "anharmonic_fundamental": 3272}, "with_D": {"harmonic": 2499, "anharmonic_fundamental": 2420}}], "harmonic_modes_of_its_H_with_all_other_atoms_held_per_cm": [550, 1154, 3316], "their_zero_point_energy_eV": {"H": 0.311, "D": 0.22}}, "higher_forms_with_the_passivant": {"charge 0": {"HSE06": [{"eV_higher": 0.21, "net_spin_moment_mu_B": 0, "new_bonds_angstrom": {"N141–Si165": 1.85}, "broken_bonds_angstrom": {"Si165–N207": 3.34}}], "r²SCAN": [{"eV_higher": 0.16, "net_spin_moment_mu_B": 0}]}}, "run_times": ["r²SCAN relaxation in our DFT code, 35 runs (252 to 254 atoms): 48 to 450 s each on 16 vCPUs (AMD EPYC, AMD EPYC 9755, Intel Xeon, Intel Xeon 6975P-C).", "search of the defect's forms with the learned potential PET-MAD, 4 runs (252 to 254 atoms): 194 to 339 s each on 16 vCPUs (AMD EPYC).", "r²SCAN single point with a search for lower states in our DFT code, 4 runs (253 to 254 atoms): 81 to 457 s each on 16 vCPUs (AMD EPYC, Intel Xeon).", "r²SCAN rough single points on the proposed forms in our DFT code, 9 runs (252 to 254 atoms): 15 to 171 s each on 16 vCPUs (AMD EPYC, Intel Xeon).", "r²SCAN relaxation in our DFT code, 2 runs (252 to 253 atoms): 10 to 21 s each on one H100.", "r²SCAN single point with a search for lower states in our DFT code, 2 runs (252 to 253 atoms): 13 to 14 s each on one H100.", "HSE06 relaxation in our DFT code, 6 runs (253 to 254 atoms): 264 to 1,405 s each on 16 vCPUs (AMD EPYC, Intel Xeon).", "HSE06 single point with a search for lower states in our DFT code, 4 runs (253 to 254 atoms): 389 to 1,078 s each on 32 vCPUs (AMD EPYC, Intel Xeon).", "HSE06 relaxation in our DFT code, 5 runs (252 to 253 atoms): 15 to 32 s each on one H100.", "HSE06 single point with a search for lower states in our DFT code, 3 runs (252 to 253 atoms): 29 to 40 s each on one H100.", "HISS single point with a search for lower states in our DFT code, 3 runs (252 to 253 atoms): 47 to 57 s each on one H100.", "HISS single point with a search for lower states in our DFT code (253 atoms): 376 s on 32 vCPUs (AMD EPYC).", "TASK single point with a search for lower states in our DFT code, 2 runs (252 atoms): 17 to 33 s each on one H100.", "TASK single point with a search for lower states in our DFT code (253 atoms): 80 s on 16 vCPUs (AMD EPYC).", "relaxations with a learned potential, and not DFT, 7 runs (253 to 254 atoms): 3 to 14 s each on one shared H100.", "r²SCAN displacements of hydrogen in our DFT code (253 atoms): 1,494 s on 16 vCPUs (Intel Xeon)."]}